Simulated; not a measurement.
{"formula": "CuScO2", "space_group": "R-3m", "property": "phonon-limited carrier mobility", "of": {"carriers": "electrons"}, "method": {"name": "Iterated Boltzmann equation with all phonons and electron–phonon matrix elements in PBEsol at the structure given, dipoles and quadrupoles included, on bands that our own script fitted to HSE06's, without spin–orbit coupling", "program": "ABINIT 10.8.3, and our DFT code for HSE06's bands", "known_error": "It leaves out defects, dopants, polarons and two-phonon scattering, and in our tests ten mobilities of crystals without oxygen came out 0.7 to 3.2 times those measured, and those of KTaO₃'s and anatase's electrons, which lie in bands of d states, five and eight times."}, "notes": ["The conductivity mass is the harmonic mean over three axes.", "Values without an axis are means over directions.", "The remaining notes are on the crystal's structure and ground state.", "r²SCAN binds monovalent Cu in oxides too weakly against divalent Cu and the metal, by about 0.1 eV for each Cu atom in our test against measurement. So it makes Cu₂O unstable against CuO and Cu, though the real one is stable.", "r²SCAN puts Cu's and Ag's filled d levels too high, so such a compound's gap is typically 0.8 to 1.5 eV too narrow, and can close."], "caution": "Some of these results are doubtful; see the notes after them.", "values": {"drift_mobility_300K_cm2_per_V_s": 79, "drift_mobility_by_axis_300K_cm2_per_V_s": {"a": 85, "c": 65}, "weighted_mobility_300K_cm2_per_V_s": 190, "diffusion_coefficient_300K_cm2_per_s": 2.0, "momentum_relaxation_time_300K_fs": 32, "acoustic_branches_share_of_resistance_to_nearest_5_percent": null, "conductivity_mass_300K_in_electron_masses": 0.71, "conductivity_mass_by_axis_300K_in_electron_masses": {"a": 0.66, "c": 0.82}, "density_of_states_mass_of_all_valleys_300K_in_electron_masses": 1.8, "effective_density_of_states_300K_1e19_per_cm3": 6.1, "modelled_seebeck_coefficient_at_1e18_per_cm3_300K_microvolt_per_K": -510, "modelled_highest_power_factor_300K_microwatt_per_cm_K2": 20, "electronic_permittivity": 5.0, "static_permittivity": 13.1, "highest_phonon_energy_meV": 90}, "structure": {"cell": {"a": 3.216, "c": 17.031}, "sites": [["Cu", "3a", 0, 0, 0], ["Sc", "3b", 0, 0, 0.5], ["O", "6c", 0, 0, 0.107]], "relaxed_in": "r²SCAN", "starting_structure": "a measured one from the Crystallography Open Database"}, "ground_state": {"method": "r²SCAN", "program": "our DFT code", "energy_above_hull_meV_per_atom": 12, "magnetic_order": "none"}, "notes_on_the_results": {"notes": ["The mobility isn't shown to be converged with the carriers' mesh of wavevectors.", "The power factor isn't converged with the carriers' mesh of wavevectors.", "The electrons lie in three valleys at the zone-boundary point k = (0.5, 0, 0.5) in the cell's reciprocal vectors. The band's next minimum is 0.48 eV further from the gap, in one valley at Γ.", "The acoustic phonons (the three lowest branches) cause less than about 3% of the resistance, as found by a run with them alone.", "The permittivities are PBEsol's, with its gap widened by 1.49 eV, as much as HSE06 widens it between PBEsol's edges. 1/ε∞ − 1/ε₀, together with the polar phonons' energy, sets how strongly those of long wavelength scatter. At shorter wavelengths the scattering keeps more of PBEsol's own screening.", "The Seebeck coefficient and the power factor are from a model with these carriers alone, in which the conductivity is a power of the energy, fitted to the Boltzmann equation's solution. The power factor is the highest within the doping that the model covers, at about 6 × 10¹⁹ per cm³. The model leaves out scattering by dopants, screening by their carriers, and phonon drag. In our tests on 19 samples of seven crystals, within the doping that it covers, it gave 0.3 to 1.4 times the measured Seebeck coefficients, and typically 0.8 times. It gave 1.2 to 6 times four measured power factors. Whether a crystal with so wide a gap can be doped that far isn't calculated. With a third as many wavevectors the power factor is 93% higher, so it isn't converged and is probably too high.", "With PBEsol's own bands (conductivity mass 0.75 mₑ) and electronic permittivity (6.1), the mobility would be about the same. With a third as many wavevectors for the carriers, the mobility is 27% higher, so the value isn't converged. That is for the mean. The coarser mesh gives 100 in the basal plane and 91 along c, so the mobility isn't converged along c. That coarser mesh, or one like it, gave the acoustic phonons' share and the values on PBEsol's own bands, which may be far off, so the share isn't among the values."]}, "run_times": {"this_property": ["ABINIT, PBEsol search for band valleys with its ground state (4 atoms): 5.7 min on 32 vCPUs (AMD EPYC).", "ABINIT, PBEsol DFPT electron–phonon coupling with its ground state and iterative Boltzmann mobilities (4 atoms, 5×5×5 q-mesh, k-meshes up to 30×30×30 near the band edge): 2.4 h on 60 vCPUs (AMD EPYC)."]}}